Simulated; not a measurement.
{"formula": "BaS3", "space_group": "P2_12_12", "property": "point defect", "of": {"defect": "S vacancy", "site": ["S", "4c", 0.1861, 0.2092, 0.5925]}, "method": {"name": "HSE06 supercell at one k-point, with the atoms held where r²SCAN+rVV10 left them after a search in PBEsol, and corrected for its size", "program": "VASP 6.6.1, with our DFT code for the band gap and the permittivities, and pydefect 0.10.1 for the correction", "known_error": "Seven anion vacancies' levels were 0.5 eV from measured ones on average."}, "notes": ["Charges from +2 to −2 were calculated, in a supercell of 48 atoms whose images lie 9.8 Å apart. There, at one mean-value k-point, away from Γ, VASP relaxed 17 defect structures with PBEsol, and then, with r²SCAN+rVV10, the best at each charge that the defect held. A relaxation stops, often at its first step in the second functional, once it is predicted to gain under 4 meV more in the first or 8 meV in the second, and that gain is counted. One that runs out of steps may have up to 50 meV left. The size correction (after Kumagai and Oba) uses a static permittivity of 9.4 to 13.2 by axis. Of three sites it is on the one that is lowest at a charge of 0, by 0.00 and 0.01 eV in PBEsol. Its other charges were started only there, and on another site its levels may differ.", "The remaining notes are on the crystal's structure and ground state.", "A real form can lie above another if it is made at high pressure or temperature. DFT can also misrank two forms, as r²SCAN puts rutile above anatase, and hcp Co above bcc.", "The gap in r²SCAN+rVV10 is typically 20 to 30% too narrow, by our tests."], "caution": "Some of these results are doubtful; see the notes after them.", "values": {"host_band_gap_eV": 1.99, "stable_charges": null, "transition_levels": [{"charges": "+2/0", "above_valence_band_eV": null, "below_conduction_band_eV": null}, {"charges": "0/-2", "above_valence_band_eV": 1.69, "below_conduction_band_eV": 0.3}]}, "structure": {"cell": {"a": 8.424, "b": 9.987, "c": 5.043}, "sites": [["Ba", "2a", 0, 0, 0.0142], ["Ba", "2b", 0, 0.5, 0.9727], ["S", "4c", 0.1861, 0.2092, 0.5925], ["S", "4c", 0.2447, 0.0076, 0.5308], ["S", "4c", 0.2499, 0.2491, 0.9857]], "relaxed_in": "r²SCAN+rVV10", "starting_structure": "a calculated one from the Materials Project"}, "ground_state": {"method": "r²SCAN+rVV10", "program": "our DFT code", "energy_above_hull_meV_per_atom": 59, "magnetic_order": "none"}, "notes_on_the_results": {"notes": ["The perfect crystal gains by a distortion that a defect or a carrier set off in another calculation, so it is probably unstable at 0 K, and these numbers are for the undistorted form.", "VASP then ran HSE06 on four of the defect's structures and on the perfect cell, with the atoms held. Those are the states that were stable in r²SCAN or might become so, and the hybrid hasn't tested any other charge. The valence-band top is the perfect cell's highest level, moved by r²SCAN's step from its k-point to the true top, and the gap of 2.0 eV is HSE06's by our DFT code.", "A carrier is widely spread in the hybrid. In so small a cell its exchange with itself and the size correction then make its level too deep, so that isn't settled.", "As the Fermi level rises through the gap, the defect's charge seems to go from +2 to 0, then −2. (+2/0) isn't settled, and came out 0.16 eV above the valence-band top and 1.83 eV below the conduction-band bottom. It takes more than one electron at once, and there the charge +1 lies at most 0.16 eV higher (which is what a free hole adds to the charge of 0), so the size of any negative U isn't known. (0/−2) lies 1.69 eV above the valence-band top and 0.30 eV below the conduction-band bottom. It takes more than one electron at once (negative U), and there the charge −1 lies 0.40 eV higher.", "Counting from the valence-band top, the study from r²SCAN+rVV10's energies, in the same gap, has (0/−2) at 1.52 eV.", "At a charge of 0, its 2 nearest S (at first 2.09 Å away) move about 0.6 Å inwards, and two S have formed a bond of 2.11 Å. At a charge of −2, its 2 nearest S (at first 2.09 Å away) move about 0.1 Å outwards. At a charge of +2, its 2 nearest S (at first 2.09 Å away) move by 0.5 to 0.7 Å inwards, and two S have formed a bond of 2.11 Å.", "At a charge of +2 a carrier has a wide orbital, which in so small a cell gains up to 0.10 eV too much by exchange with itself, so it may be bound that much less.", "At a charge of −2 at least one starting structure didn't settle, or rearranged the whole cell, and is left out. That near the valence-band top, and at so high a charge, (+2/0) may not lie in the gap at all, given the error of the correction for the cell's size. That near the conduction-band bottom, and at so high a charge, (0/−2) may not lie in the gap at all, given the error of the correction for the cell's size.", "The remaining notes are on the crystal's structure and ground state.", "The crystal lies 59 meV per atom above another structure of this formula, one from the Materials Project in space group P-42_1m."]}, "run_times": {"this_property": ["Our DFT code, r²SCAN single point, 2 runs (16 atoms): 26 s (24 k-points) and 27 s (96 k-points) on 4 vCPUs (Intel Xeon).", "Our DFT code, r²SCAN single point with band energies (16 atoms, 24 k-points, bands at 54 k-points): 11 s on 16 vCPUs (AMD EPYC).", "Our DFT code, r²SCAN single point with band energies, 2 runs (16 atoms, 24 k-points): 19 s (bands at 22 k-points) and 20 s (bands at 21 k-points) on 4 vCPUs (AMD EPYC).", "Our DFT code, HSE06 single point with band energies (16 atoms, 32 k-points, bands at 3 k-points): 2.0 min on 32 vCPUs (AMD EPYC).", "Our DFT code, r²SCAN single point with band energies (16 atoms, 54 k-points, bands at 4 k-points): 17 s on 4 vCPUs (AMD EPYC).", "Our DFT code, r²SCAN DFPT Γ-point phonons, permittivity and Born charges with their ground state (16 atoms, 48 k-points, further k-points of its own for the field's response): 83 s on 16 vCPUs (AMD EPYC).", "pydefect, finite-size charge corrections, 18 runs: 2 to 3 s each on 4 vCPUs (AMD EPYC), summing to 53 s.", "Its runs, timed or not, include those on the perfect crystal, and the semilocal search for the defect's structures."]}}